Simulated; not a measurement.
{"formula": "Y2Pt4Al3", "space_group": "Cmce", "property": "optical response and colour of a metal", "method": {"name": "r²SCAN", "program": "dft", "known_error": "In our tests on 21 metals, its reflectance near 633 nm missed the measured one by 4 percentage points in the median, but by 19 to 28 in copper, TiN and AuAl₂, and in an earlier test by 38 in VN."}, "notes": ["The spectrum is that of independent particles, without local fields or spin–orbit coupling. The free electrons' damping isn't calculated, but taken as 0.1 eV. The transitions between bands are smeared by 0.1 eV, and their lifetimes, which would smooth peaks and dips, are left out.", "A reflectance is a flat surface's at normal incidence, and the colour is that of its mirror reflection in daylight. They and ε are means over polarisations. The film is free-standing and has that mean ε, and the sunlight is AM1.5G. The sphere is far smaller than the wavelength, and a value for a range is a mean over photon energy.", "The lowest plasmon is taken as the first energy at which ε₁ rises through zero with an ε₂ under 2, or under 5 if that zero is sharp. The strongest peak of energy loss can lie far higher. Over 8 eV ε₁ often grazes zero, so the plasmon can be many eV wide, and another zero could have counted. Its energy hasn't been tested against measurement."], "values": {"unscreened_plasma_energy_of_free_electrons_eV": 3.25, "least_unscreened_plasma_energy_over_polarisations_eV": 3.11, "polarisation_of_plasmon_and_onset": "none, as they are those of the mean ε", "lowest_plasmon_eV": 14.71, "interband_onset_eV": null, "reflectance_percent": {"450 nm": 44, "550 nm": 51, "633 nm": 54, "650 nm": 54}, "permittivity_at_633_nm": {"ε1": -1.4, "ε2": 17}, "interband_ε2": {"0.5 eV": 62, "0.75 eV": 57, "1 eV": 38, "1.25 eV": 28, "1.5 eV": 22, "2 eV": 17, "3 eV": 11, "5 eV": 8.3}, "plasmonic_quality_−ε1/ε2_at_633_nm": 0.08, "colour_CIELAB": {"L*": 77, "a*": 0, "b*": 7, "C*": 7}, "sunlight_absorbed_by_an_opaque_piece_percent": 42, "daylight_through_a_10_nm_film_percent": 29, "width_of_hyperbolic_range_eV": 0.0, "absorption_of_a_small_sphere_in_water_um2_per_um3": {"400 to 700 nm": 19, "700 to 1350 nm": 5.6}, "mean_interband_ε2_from_800_to_2500_nm": 40}, "structure": {"cell": {"a": 5.558, "b": 15.22, "c": 7.552}, "sites": [["Y", "8f", 0, 0.1061, 0.4083], ["Pt", "8e", 0.25, 0.4393, 0.25], ["Pt", "8f", 0, 0.1832, 0.0266], ["Al", "4a", 0, 0, 0], ["Al", "8e", 0.25, 0.2716, 0.25]], "relaxed_in": "r²SCAN", "starting_structure": "a calculated one from the Alexandria database"}, "ground_state": {"method": "r²SCAN", "program": "dft", "energy_above_hull_meV_per_atom": 0, "magnetic_order": "none"}, "notes_on_the_results": {"notes": ["The free electrons' plasma energy is 3.25 eV (3.1 along a, 3.4 along b and 3.2 along c). The mean ε₁ first rises through zero at 2.78 eV, but with an ε₂ of 11 that is too damped to count as a plasmon. The lowest zero that is sharp, or has little loss, is the plasmon at 14.71 eV.", "The mean ε₂ of the transitions between bands is already over 1 at 0.3 eV, the lowest energy that is looked at, so no onset is given. A clear window, in which it stays under 1 just above the plasmon, is looked for only where the plasmon lies under 5 eV.", "At 633 nm, by axis, ε is 3.6 + 22i along a, −3.3 + 14i along b and −4.6 + 15i along c. Depending on the polarisation, it reflects 52% along a, 53% along b and 56% along c, a contrast of 4 points.", "The absorption of a small sphere of it in water has no strong, clear peak between 0.5 and 5 eV, but rises to 54 μm² per μm³ by 5 eV. The sphere's plasmon needs ε₁ near −3.5 and a small ε₂.", "From 2.57 eV to 4.89 eV, ε₁ is negative for one polarisation and positive for another, and that is the widest of several such stretches. But to count as hyperbolic it has to be larger in size than ε₂ in both, and no such range is 0.05 eV wide. Within that stretch it comes nearest at 3.30 eV, where ε is −2.6 + 12i along a, 1.5 + 9.6i along b and 2.9 + 13i along c."]}, "run_times": {"this_property": ["r²SCAN single point with independent-particle optics (18 atoms, 192 k-points, 96-point k-mesh for the optics, 259 bands, k·p interpolation between the k-points): 63 s on 16 vCPUs (AMD EPYC)."]}}